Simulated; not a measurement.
{"formula": "LiCu2O2", "space_group": "Pnma", "property": "electronic permittivity and Born charges", "method": {"name": "HSE06 perturbation theory, with the ions held, on the structure from r²SCAN, in its magnetic order and averaged over that order's domains", "program": "dft", "known_error": "In our tests of HSE06 on 15 magnetic insulators, beside four in which it gave no value or didn't finish, the electronic permittivity was typically 6% from the measured one, and no crystal's mean error was much over 10%, except in two compounds of Eu, whose values were 20 and 51% too high."}, "notes": ["The indices and the reflectance, at normal incidence, hold well below the gap and above the vibrations, and the polarisability is by Clausius and Mossotti's relation. A single permittivity is a mean over directions, and the single index and the reflectance follow from the mean electronic permittivity. The principal indices are listed lowest first, and the birefringence is their spread.", "Tensors have x along a and y in the plane of a and b, and a Born tensor is that of the atom at its site's listed position, with a row for each direction of the field. An element's sites are numbered in the structure's order.", "The structure's stability wasn't tested in HSE06.", "The remaining notes are on the crystal's structure and ground state.", "r²SCAN can choose the wrong magnetic order, or give one to a crystal that really has none."], "caution": "Some of these results are doubtful; see the notes after them.", "values": {"electronic_permittivity": 5.32, "refractive_index": 2.31, "principal_refractive_indices": [2.067, 2.359, 2.476], "birefringence": 0.41, "reflectance_below_the_gap": 0.156, "electronic_polarisability_Å3_per_formula_unit": 7.05, "electronic_permittivity_tensor": [[5.56, 0, 0], [0, 6.13, 0], [0, 0, 4.27]], "born_charges_e": [{"site": "Li", "mean": 1.28, "tensor": [[1.45, 0, -0.1], [0, 1.17, 0], [-0.07, 0, 1.22]]}, {"site": "Cu1", "mean": 1.85, "tensor": [[1.72, 0, -0.08], [0, 2.58, 0], [-0.05, 0, 1.27]]}, {"site": "Cu2", "mean": 0.65, "tensor": [[0.41, 0, 0.28], [0, 0.38, 0], [0.03, 0, 1.18]]}, {"site": "O1", "mean": -1.93, "tensor": [[-1.77, 0, -0.07], [0, -2.07, 0], [0.05, 0, -1.96]]}, {"site": "O2", "mean": -1.86, "tensor": [[-1.8, 0, -0.06], [0, -2.06, 0], [0.07, 0, -1.72]]}]}, "structure": {"cell": {"a": 5.672, "b": 2.845, "c": 12.394}, "sites": [["Li", "4c", 0.1303, 0.25, 0.0721], ["Cu", "4c", 0.123, 0.25, 0.4018], ["Cu", "4c", 0.1226, 0.25, 0.7564], ["O", "4c", 0.1153, 0.25, 0.6074], ["O", "4c", 0.1354, 0.25, 0.9066]], "relaxed_in": "r²SCAN", "starting_structure": "a calculated one from the Materials Project"}, "ground_state": {"method": "r²SCAN", "program": "dft", "energy_above_hull_meV_per_atom": 0, "magnetic_order": "antiferromagnetic"}, "notes_on_the_results": {"notes": ["Those differ slightly, which adds to the error of any difference between the runs, and can by itself fail a check.", "The field's k-mesh was a little too coarse. So HSE06's response is corrected by half of the change that PBEsol+U shows from that mesh to a converged one, since HSE06's electronic permittivity changed by about that share in our tests. Uncorrected, the mean electronic permittivity is 5.30.", "Where the gap without exact exchange is narrow or closed, as it is here, HSE06's electronic permittivity can be far off.", "The remaining notes are on the crystal's structure and ground state.", "Without a U, the gap in r²SCAN of a compound with moments on an open d shell can be several times too narrow."]}, "run_times": {"this_property": ["HSE06 single point (40 atoms, 24 k-points, spin-polarised): 77 s on 16 vCPUs (AMD EPYC).", "HSE06 DFPT permittivity and Born charges with their ground state (40 atoms, 24 k-points, spin-polarised): 94 min on 32 vCPUs (AMD EPYC).", "PBEsol+U single point, 2 runs (40 atoms, 24 k-points, spin-polarised): 21 to 22 s each on 4 vCPUs (AMD EPYC).", "PBEsol+U single point (40 atoms, 112 k-points, spin-polarised): 24 s on 16 vCPUs (AMD EPYC).", "PBEsol+U search for the lowest filling of the orbitals (40 atoms, 15 k-points, spin-polarised, light settings): 19 s on 4 vCPUs (AMD EPYC).", "PBEsol+U single point with band energies, 3 runs (40 atoms, 112 k-points, spin-polarised): from 21 s (bands at 22 k-points) to 43 s (bands at 60 k-points) on 16 vCPUs (AMD EPYC), summing to 1.7 min.", "PBEsol+U DFPT permittivity and Born charges with their ground state (40 atoms, 24 k-points, spin-polarised): 10 min on 16 vCPUs (AMD EPYC).", "PBEsol+U DFPT permittivity and Born charges with their ground state (40 atoms, 40 k-points, further k-points of its own for the field's response, spin-polarised): 3.6 min on 16 vCPUs (AMD EPYC).", "Together these used 55 vCPU-hours."]}}